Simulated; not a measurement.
{"formula": "Sr2ZnP2", "space_group": "Cmc2_1", "property": "point defect", "of": {"defect": "Zn on P's site", "site": ["P", "4a", 0, 0.165, 0.7215]}, "method": {"name": "HSE06 supercell at one k-point, with the atoms held where r²SCAN+rVV10 left them after a search in PBEsol, and corrected for its size", "program": "VASP 6.6.1, with our DFT code for the band gap and the permittivities, and pydefect 0.10.1 for the correction"}, "notes": ["Charges from +3 to −3 were calculated, in a supercell of 50 atoms whose images lie 11.1 Å apart. There, at one mean-value k-point, away from Γ, VASP relaxed 26 defect structures with PBEsol, and then, with r²SCAN+rVV10, the best at each charge that the defect held. A relaxation stops, often at its first step in the second functional, once it is predicted to gain under 4 meV more in the first or 8 meV in the second, and that gain is counted. One that runs out of steps may have up to 50 meV left. The size correction (after Kumagai and Oba) uses a static permittivity of 14.3 to 18.2 by axis. Of two sites it is on the one that is lowest at a charge of −3, by 0.57 eV in PBEsol. Its other charges were started only there, and on another site its levels may differ.", "The remaining notes are on the crystal's structure and ground state.", "The gap in r²SCAN+rVV10 is typically 20 to 30% too narrow, by our tests."], "caution": "Some of these results are doubtful; see the notes after them.", "values": {"host_band_gap_eV": 1.54, "stable_charges": [3, 1, 0, -1, -2], "further_charges_may_be_stable": true, "transition_levels": [{"charges": "+3/+1", "above_valence_band_eV": 0.28, "below_conduction_band_eV": 1.27}, {"charges": "+1/0", "above_valence_band_eV": 0.65, "below_conduction_band_eV": 0.9}, {"charges": "0/-1", "above_valence_band_eV": 0.99, "below_conduction_band_eV": 0.56}, {"charges": "-1/-2", "above_valence_band_eV": 1.49, "below_conduction_band_eV": 0.05}]}, "structure": {"cell": {"a": 4.197, "b": 16.093, "c": 7.395}, "sites": [["Sr", "4a", 0, 0.0348, 0], ["Sr", "4a", 0, 0.2064, 0.3281], ["Zn", "4a", 0, 0.4054, 0.1412], ["P", "4a", 0, 0.165, 0.7215], ["P", "4a", 0, 0.4385, 0.7982]], "relaxed_in": "r²SCAN+rVV10", "starting_structure": "a calculated one from the Alexandria database"}, "ground_state": {"method": "r²SCAN+rVV10", "program": "our DFT code", "energy_above_hull_meV_per_atom": 0, "magnetic_order": "none"}, "notes_on_the_results": {"notes": ["VASP then ran HSE06 on seven of the defect's structures and on the perfect cell, with the atoms held. Those are the states that were stable in r²SCAN or might become so, and the hybrid hasn't tested any other charge. The valence-band top is the perfect cell's highest level, moved by r²SCAN's step from its k-point to the true top, and the gap of 1.5 eV is HSE06's by our DFT code.", "As the Fermi level rises through the gap, the defect's charge goes from +3 to +1, then 0, then −1, then −2. (+3/+1) lies 0.28 eV above the valence-band top and 1.27 eV below the conduction-band bottom. It takes more than one electron at once, but there the charge +2 lies 0.07 eV higher, so near that a negative U isn't shown. (+1/0) lies 0.65 eV above the valence-band top and 0.90 eV below the conduction-band bottom. (0/−1) lies 0.99 eV above the valence-band top and 0.56 eV below the conduction-band bottom. (−1/−2) lies 1.49 eV above the valence-band top and 0.05 eV below the conduction-band bottom.", "Counting from the valence-band top, the study from r²SCAN+rVV10's energies, in the same gap, has (+3/+1) at 0.26 eV; (+1/0) at 0.63 eV; (0/−1) at 0.95 eV; (−1/−2) at 1.46 eV.", "At a charge of −2, with one unpaired electron and 46% of the atoms' spin on one Zn and one Sr, it has 2 Zn at 2.46 Å and 4 Sr at 2.89 to 3.07 Å, where P had 2 Zn at 2.46 Å and 4 Sr at 2.94 to 3.05 Å, and lies 0.3 Å off the site. At a charge of −1, with two unpaired electrons and 35% of the atoms' spin on one Zn, it has 2 Zn at 2.44 Å and 4 Sr at 2.96 to 3.09 Å, where P had 2 Zn at 2.46 Å and 4 Sr at 2.94 to 3.05 Å. At a charge of 0, with one unpaired electron and 34% of the atoms' spin on one Zn, it has 2 Zn at 2.49 Å and 4 Sr at 2.91 to 3.17 Å, where P had 2 Zn at 2.46 Å and 4 Sr at 2.94 to 3.05 Å. At a charge of +1, it has 2 Zn at 2.46 Å and 5 Sr at 3.00 to 3.46 Å, where P had 2 Zn at 2.46 Å and 5 Sr at 2.94 to 3.61 Å. At a charge of +3, it has 2 Zn at 2.55 Å, 2 P at 2.70 to 2.90 Å and 3 Sr at 3.05 to 3.42 Å, where P had 2 Zn at 2.46 Å and 4 Sr at 2.94 to 3.05 Å (of which 2 Sr are now 3.69 to 3.79 Å away), and lies 1.2 Å off the site, and one Sr atom has moved 0.9 Å away from the defect's site.", "That near the valence-band top, and at so high a charge, (+3/+1) may not lie in the gap at all, given the error of the correction for the cell's size. That near the conduction-band bottom, and at so high a charge, (−1/−2) may not lie in the gap at all, given the error of the correction for the cell's size.", "No charge more positive than +3 was calculated, though it may reach one, so a level may be missing. Each charge's spin was chosen at a k-point that splits degenerate levels, and in PBEsol unless another came close there, so a higher one may be the true one. Only the nearest neighbours are listed, so longer bonds may be left out."], "on_the_method": {"known_error": "This sort of defect wasn't checked systematically, but donors' levels deeper than 0.1 eV were 0.3 eV from measured ones on average, and anion vacancies' 0.5 eV."}}, "run_times": {"this_property": ["Our DFT code, r²SCAN single point, 2 runs (10 atoms): 15 s (160 k-points) and 18 s (48 k-points) on 4 vCPUs (AMD EPYC).", "Our DFT code, r²SCAN single point with band energies, 2 runs (10 atoms, 48 k-points): 11 s (bands at 8 k-points) and 24 s (bands at 66 k-points) on 4 vCPUs (AMD EPYC).", "Our DFT code, HSE06 single point (10 atoms, 80 k-points): 48 s on 16 vCPUs (AMD EPYC).", "Our DFT code, r²SCAN single point with band energies (10 atoms, 80 k-points, bands at 4 k-points): 19 s on 4 vCPUs (Intel Xeon).", "Our DFT code, r²SCAN DFPT Γ-point phonons, permittivity and Born charges with their ground state (10 atoms, 120 k-points, 540-point k-mesh for the density and further k-points of its own for the field's response): 68 s on 16 vCPUs (AMD EPYC).", "pydefect, finite-size charge corrections, 35 runs: 1 to 3 s each on 4 vCPUs, summing to 78 s.", "Its runs, timed or not, include those on the perfect crystal, and the semilocal search for the defect's structures."]}}